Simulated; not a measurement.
{"formula": "MgZnMn2O6", "space_group": "R3", "property": "phonon spectrum", "method": {"name": "harmonic phonons by finite displacements in r²SCAN+U", "program": "The DFT code for the forces and phonopy 4.13 for the interpolation, with our own scripts for the force constants and sums", "known_error": "In our tests of r²SCAN on magnetic insulators, mostly with a U, the highest optical frequency at Γ, without any longitudinal shift, was typically 1% from the measured one and at worst 35% (17 crystals), and the entropy, which lacks the spins' part, up to 22% too low (4)."}, "notes": ["The force constants are from frozen waves at 4 distinct wavevectors, on a superlattice that is at least 9 Å across.", "The LO–TO splitting is from Born charges and ε∞ found by perturbation theory with PBEsol+U, on the crystal as relaxed in PBEsol+U, with a U of 3.9 eV on Mn, so the longitudinal modes and the highest frequency are less sure than the rest.", "The optical frequencies at Γ are without the shift of the longitudinal modes.", "On a superlattice under 10 Å across the displacements may be off by 5% or more, since it has few of the long waves on which they rest.", "The sums over the modes are given whether or not the crystal survives to each temperature, and leave out anharmonicity, thermal expansion and the spins' part.", "An instability between the calculated wavevectors could be missed, as could a weak one to a uniform strain.", "The Debye temperature is that of a Debye spectrum with the same mean frequency, and can lie far from the usual one, which rests on the sound waves.", "The dispersion's lines are in the reciprocal axes of the conventional cell, and run from Γ up to the wave that doubles the primitive cell. A point with * is interpolated, which is least sure for the lowest branches, and can make a real mode imaginary. At ζ = 0 the longitudinal modes have their shift for that direction. On a superlattice under 10 Å across, a low mode with * can be off by half or more, as one was in our test of HfVGe.", "Wavevectors q are in the reciprocal axes of the conventional cell.", "The remaining notes are on the crystal's structure and ground state.", "In our tests on oxides, the gap in r²SCAN with a U missed measured ones by 0.5 eV on average, and was about as often too wide as too narrow.", "r²SCAN+U can choose the wrong magnetic order, or give one to a crystal that really has none."], "structure": {"cell": {"a": 4.949, "c": 13.756}, "sites": [["Mg", "3a", 0, 0, 0], ["Zn", "3a", 0, 0, 0.2746], ["Mn", "3a", 0, 0, 0.4817], ["Mn", "3a", 0, 0, 0.7991], ["O", "9b", 0.0165, 0.644, 0.0646], ["O", "9b", 0.0438, 0.3503, 0.5526]], "relaxed_in": "r²SCAN+U (U = 1.7 eV on Mn)", "starting_structure": "a guess, made by putting other elements into another crystal's structure, and relaxing or resizing it with learned potentials"}, "values": {"has_imaginary_modes": false, "highest_frequency_cm-1": 722, "optical_frequencies_at_gamma_cm-1": [152, 199, 199, 277, 298, 298, 316, 324, 324, 390, 390, 412, 420, 420, 430, 496, 496, 509, 509, 536, 579, 579, 603, 626, 640, 640, 684], "highest_longitudinal_frequency_at_gamma_cm-1": 691, "frequencies_at_zone_boundary_cm-1": {"q = (0, 0, 3/2)": [98, 98, 152, 171, 171, 217, 266, 301, 301, 337, 337, 344, 382, 382, 382, 422, 422, 431, 490, 490, 511, 511, 539, 600, 600, 618, 618, 627, 680, 722], "q = (1/2, 0, 1/2)": [121, 125, 144, 163, 191, 224, 251, 268, 281, 306, 330, 337, 365, 388, 402, 410, 422, 432, 491, 495, 517, 542, 567, 579, 584, 608, 655, 663, 672, 698], "q = (0, 1/2, 1)": [123, 142, 152, 171, 191, 218, 250, 266, 283, 299, 323, 341, 356, 384, 408, 411, 419, 435, 498, 500, 517, 527, 573, 589, 593, 629, 651, 655, 662, 673]}, "dispersion_cm-1": {"(ζ, 0, 0)": {"ζ = 0": [0, 0, 0, 152, 199, 206, 277, 298, 300, 316, 324, 326, 390, 397, 412, 420, 420, 430, 496, 505, 509, 536, 570, 579, 603, 626, 639, 640, 679, 684], "ζ = 3/4*": [105, 127, 148, 173, 186, 211, 255, 275, 292, 311, 332, 345, 385, 386, 393, 411, 417, 433, 489, 504, 517, 538, 554, 580, 594, 615, 641, 648, 672, 698], "ζ = 3/2": [123, 142, 152, 171, 191, 218, 250, 266, 283, 299, 323, 341, 356, 384, 408, 411, 419, 435, 498, 500, 517, 527, 573, 589, 593, 629, 651, 655, 662, 673]}, "(ζ, ζ, 0)": {"ζ = 0": [0, 0, 0, 152, 199, 206, 277, 298, 300, 316, 324, 326, 390, 397, 412, 420, 420, 430, 496, 505, 509, 536, 570, 579, 603, 626, 639, 640, 679, 684], "ζ = 1/3*": [123, 137, 154, 178, 205, 210, 231, 250, 289, 305, 330, 344, 371, 385, 394, 416, 424, 436, 481, 500, 517, 531, 565, 574, 596, 616, 650, 666, 670, 689], "ζ = 1/2": [123, 142, 152, 171, 191, 218, 250, 266, 283, 299, 323, 341, 356, 384, 408, 411, 419, 435, 498, 500, 517, 527, 573, 589, 593, 629, 651, 655, 662, 673]}, "(0, 0, ζ)": {"ζ = 0": [0, 0, 0, 178, 199, 199, 285, 298, 298, 324, 324, 355, 390, 390, 420, 420, 427, 430, 496, 496, 509, 509, 536, 579, 579, 626, 640, 640, 680, 691], "ζ = 3/4*": [64, 66, 127, 178, 180, 193, 279, 294, 303, 330, 333, 351, 384, 388, 402, 419, 424, 434, 491, 492, 510, 512, 537, 585, 587, 626, 630, 634, 677, 710], "ζ = 3/2": [98, 98, 152, 171, 171, 217, 266, 301, 301, 337, 337, 344, 382, 382, 382, 422, 422, 431, 490, 490, 511, 511, 539, 600, 600, 618, 618, 627, 680, 722]}}, "density_of_states": {"bin_width_cm-1": 40, "percent_of_modes": [0, 1, 3, 7, 6, 4, 6, 7, 6, 8, 12, 0, 10, 4, 9, 5, 9, 3, 0]}, "mean_frequency_cm-1": 407, "mean_frequency_by_element_cm-1": {"Mg": 323, "Zn": 175, "Mn": 349, "O": 479}, "debye_temperature_of_the_mean_frequency_K": 781, "widest_gap_cm-1": 43, "branch_groups": [{"branches": 18, "range_cm-1": [0, 438], "kinetic_energy_percent": {"O": 41, "Mn": 27, "Zn": 16, "Mg": 16}}, {"branches": 12, "range_cm-1": [481, 722], "kinetic_energy_percent": {"O": 88, "Mn": 10}}], "zero_point_energy_meV_per_atom": 75.7, "vibrational_free_energy_meV_per_atom": {"50 K": 76, "100 K": 75, "200 K": 69, "298 K": 57, "600 K": -15, "1000 K": -164}, "vibrational_entropy_J_per_K_mol_atoms": {"50 K": 0.5, "100 K": 2.6, "200 K": 8.8, "298 K": 15.1, "600 K": 29.6, "1000 K": 41.6}, "isochoric_heat_capacity_J_per_K_mol_atoms": {"50 K": 1.4, "100 K": 5.3, "200 K": 13.2, "298 K": 17.9, "600 K": 22.8, "1000 K": 24.1}, "isochoric_specific_heat_at_298_K_J_per_g_K": 0.607, "mean_on_site_force_constant_N_per_m": {"Mg": 164, "Zn": 148, "Mn": 474, "O": 238}, "rms_displacement_along_one_axis_at_298_K_Å": {"Mg": 0.07, "Zn": 0.075, "Mn": 0.054, "O": 0.069}, "rms_displacement_along_one_axis_at_0_K_Å": {"Mg": 0.049, "Zn": 0.041, "Mn": 0.034, "O": 0.051}, "rms_displacement_by_axis_at_298_K_Å": {"Mg": {"c": 0.071, "perpendicular to c": 0.07}, "Zn": {"c": 0.084, "perpendicular to c": 0.071}, "Mn": {"c": 0.058, "perpendicular to c": 0.053}, "O": {"c": 0.072, "perpendicular to c": 0.067}}}, "ground_state": {"method": "r²SCAN+U", "program": "dft", "energy_above_hull_meV_per_atom": 2, "magnetic_order": "ferromagnetic"}, "notes_on_the_results": {"notes": ["The zone's boundary is listed only where a wave doubles the cell. The softest mode there has 45% of its kinetic energy on Mn, 30% on O and 24% on Zn, and moves the atoms mostly perpendicular to c.", "The forces are those of its calculated ferromagnetic order at 0 K."]}, "run_times": {"this_property": ["r²SCAN+U single point, 93 runs (spin-polarised): from 13 s (10 atoms, 288 k-points) to 35 s (20 atoms, 144 k-points) on 16 vCPUs (AMD EPYC), summing to 40 min.", "PBEsol+U single point, 2 runs (10 atoms, spin-polarised): 8 s (98 k-points) and 23 s (432 k-points) on 4 vCPUs (AMD EPYC).", "PBEsol+U relaxation (10 atoms, 98 k-points, spin-polarised, 5 steps): 13 s on 4 vCPUs (AMD EPYC).", "PBEsol+U single point with band energies (10 atoms, 432 k-points, bands at 142 k-points, spin-polarised): 14 s on 16 vCPUs (AMD EPYC).", "PBEsol+U single point with band energies, 2 runs (10 atoms, 432 k-points, spin-polarised): 25 s (bands at 19 k-points) and 31 s (bands at 57 k-points) on 4 vCPUs (AMD EPYC).", "PBEsol+U DFPT permittivity and Born charges with their ground state (10 atoms, 196 k-points, further k-points of its own for the field's response, spin-polarised): 19 s on 16 vCPUs (AMD EPYC).", "phonopy, phonon spectrum and thermal properties from given force constants (10 atoms): 5 s on 4 vCPUs (Intel Xeon).", "phonopy, phonon density of states from given force constants (10 atoms): 3 s on 4 vCPUs (Intel Xeon).", "phonopy, phonon dispersion from given force constants (10 atoms): 1 s on 4 vCPUs (Intel Xeon).", "Together these used 11 vCPU-hours."]}}